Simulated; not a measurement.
{"formula": "Ni", "space_group": "Fm-3m", "property": "sound speeds, the Debye temperature, and rough estimates of the thermal conductivity", "method": {"name": "Christoffel's equation for sound, starting from the crystal as relaxed in LAK", "program": "VASP 6.6.1", "in_general": "The elastic constants, from strained cells in the ground state's own method, give the speeds and the Debye temperature. Cahill's model gives the conductivity of a glass, and Slack's formula a rough one for the crystal, with no scattering calculated and the anharmonicity guessed from Poisson's ratio. In our test on 51 measured crystals, with r²SCAN's elastic constants, Slack's was typically off by a factor of 2.6, either way. The ground state's own program gives the stresses. Our own scripts fit the elastic constants to them, and apply the published formulas."}, "structure": {"cell": {"a": 3.553}, "sites": [["Ni", "4a", 0, 0, 0]], "relaxed_in": "LAK", "starting_structure": "a measured one from the Crystallography Open Database"}, "values": {"longitudinal_sound_speed_of_a_polycrystal_in_km/s": null, "shear_sound_speed_of_a_polycrystal_in_km/s": null, "Debye_mean_of_the_sound_speeds_in_km/s": null, "highest_sound_speed_in_any_direction_in_km/s": null, "lowest_sound_speed_in_any_direction_in_km/s": null, "acoustic_impedance_of_a_polycrystal_in_MRayl": null, "Debye_temperature_from_the_elastic_constants_in_K": null, "least_lattice_thermal_conductivity_at_300_K_by_Cahill's_model_in_W/(m_K)": null, "lattice_thermal_conductivity_at_300_K_by_Slack's_formula_in_W/(m_K)": null}, "notes_on_the_results": {"notes": ["Sound, from the elastic constants by VASP's LAK: not settled. A strained cell lies 0.9 meV per atom higher than it would if its stress were linear in the strain, so the stresses give no reliable elastic constants. That can happen where a strain lets an open shell's orbitals or spins settle into another state, or where the crystal is near an instability."]}, "run_times": {"this_calculation": ["The learned potential PET-OMat, finite-difference Hessian to precondition DFT's relaxation, 3 runs (1 atom): 1 s each on 4 vCPUs (Intel Xeon), summing to 3 s.", "VASP, LAK relaxation in a fixed cell for the elastic constants, 3 runs (1 atom, 32×32×32 k-mesh, spin-polarised, 1 step): 58 s to 14 min each on 16 vCPUs, summing to 25 min.", "Together these used 6.8 vCPU-hours."]}}